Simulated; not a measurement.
{"material": "amorphous Lu₂O₃ on 4H-SiC", "family": "amorphous insulators on GaN and silicon carbide", "design": {"channel": "4H-SiC", "host": "Lu", "guest": null, "share": 0.1, "nitrogen": 0}, "what": "one cell of amorphous Lu₂O₃", "formula": "Lu40O60", "method": "Quenched from the melt with the learned potential PET-MAD, which also gave the vibrations, and relaxed with its cell in r²SCAN (our DFT code). The gap with vibrations is from one snapshot, so its difference from the gap at rest is noisy. A gap is at Γ. It passes over one filled level for every 20 anions, and up to as many empty ones that are spread over fewer than ten atoms. The optical permittivity is from r²SCAN in VASP.", "check_against_measurements": {"summary": "Barriers for holes were compared with 18 photoemission values from three groups, mostly of simple oxides on GaN. A change of insulator within one group's values was 0.63 eV off, against 1.03 eV for predicting no change, but among the metal oxides alone it was hardly better than predicting no change. Barriers for electrons failed the same check (1.6 eV off, no better than no change), and oxynitrides, the interface's own dipole and the other properties are unchecked.", "properties": {"barrier for holes": {"bar": "missed, with an error in a change of 0.63 eV, where 0.5 was allowed and predicting no change gives 1.03", "least_change_taken_as_resolved": "0.65 eV"}}, "failed": {"barrier for electrons": "an error in a change of 1.63 eV, against a bar of 0.50 and 1.60 for predicting no change"}}, "known_limit": "Against 12 measured cases on GaN and SiC, ten of this method's conduction edges were within about 0.8 eV, as often high as low. MgO's was about 3 eV too low, and that of an oxide of Al and Ti 1.5 eV too high. So a change in the barrier for electrons between insulators was no better than predicting none.", "caveats": ["By our own rule, a cell is partly crystallised if its cations' strongest Bragg peak is over half a perfect crystal's. Glassy ones have 0.15 to 0.4 of it, and some lie between.", "The hybrid's gaps of these glasses can miss those of real films by about 2 eV either way. Silica's is 9.9 eV against a measured 8.9 (Afanas'ev and Stesmans, 2000), and MgO's barriers on GaN are 2.3 eV for holes and 0.1 for electrons, against a measured 1.2 and 2.8 (Supardan and colleagues, 2019)."], "quench_ps": 14.4, "partly_crystallised": true, "density_g_cm3": 9.492, "optical_permittivity_zz": 3.694, "gap_ev": {"r2scan": 3.676, "hse06": 4.793, "dielectric_dependent_pbe0": 5.715, "dielectric_dependent_pbe0_with_vibrations": 5.518}, "cations": {"Lu": {"anions_around": 6.125, "median_bond_angstrom": 2.23}}, "largest_force_left_ev_angstrom": 0.04, "structure_from_learned_potential": {"lattice_angstrom": [[11.157, 0.0, 0.0], [0.0, 11.157, 0.0], [0.0, 0.0, 11.157]], "sites_fractional": [["O", 0.6113, 0.0208, 0.1247], ["Lu", 0.5812, 0.6353, 0.114], ["Lu", 0.3305, 0.2494, 0.7019], ["O", 0.6815, 0.7972, 0.1692], ["Lu", 0.4521, 0.0574, 0.0111], ["O", 0.6045, 0.9445, 0.6163], ["Lu", 0.1921, 0.4574, 0.5046], ["Lu", 0.17, 0.2377, 0.924], ["O", 0.9202, 0.3036, 0.7166], ["Lu", 0.6958, 0.1847, 0.1671], ["Lu", 0.527, 0.9091, 0.2596], ["O", 0.8911, 0.5563, 0.8956], ["O", 0.742, 0.5413, 0.1819], ["O", 0.3756, 0.9886, 0.1708], ["O", 0.3538, 0.8793, 0.9418], ["Lu", 0.0273, 0.4532, 0.8008], ["O", 0.0726, 0.5518, 0.6421], ["O", 0.753, 0.6404, 0.417], ["Lu", 0.4785, 0.259, 0.4518], ["O", 0.2537, 0.6562, 0.5108], ["O", 0.9524, 0.9007, 0.2267], ["Lu", 0.2783, 0.8431, 0.1165], ["O", 0.2692, 0.3477, 0.0543], ["O", 0.5887, 0.9577, 0.8862], ["O", 0.5314, 0.0522, 0.3912], ["O", 0.8481, 0.8153, 0.8867], ["O", 0.0816, 0.8201, 0.7625], ["O", 0.7677, 0.8951, 0.4017], ["O", 0.6164, 0.714, 0.9389], ["Lu", 0.8804, 0.4647, 0.0732], ["Lu", 0.2107, 0.6868, 0.7086], ["Lu", 0.6692, 0.7721, 0.5291], ["O", 0.2952, 0.927, 0.3952], ["O", 0.8427, 0.069, 0.045], ["O", 0.3596, 0.3857, 0.5635], ["O", 0.7608, 0.3173, 0.0355], ["Lu", 0.0239, 0.019, 0.0992], ["O", 0.0839, 0.9884, 0.4935], ["Lu", 0.931, 0.0059, 0.3792], ["Lu", 0.176, 0.3094, 0.2124], ["O", 0.9625, 0.6461, 0.1269], ["O", 0.8172, 0.1602, 0.339], ["O", 0.0293, 0.4833, 0.4146], ["Lu", 0.913, 0.5894, 0.5214], ["Lu", 0.5809, 0.0866, 0.7478], ["O", 0.4862, 0.486, 0.0266], ["Lu", 0.0208, 0.1515, 0.645], ["Lu", 0.8627, 0.2, 0.9002], ["Lu", 0.4981, 0.5124, 0.6704], ["O", 0.8337, 0.7286, 0.6456], ["Lu", 0.7329, 0.3376, 0.6431], ["Lu", 0.0091, 0.717, 0.951], ["O", 0.149, 0.5963, 0.8884], ["Lu", 0.3208, 0.4884, 0.9126], ["O", 0.9658, 0.0581, 0.8153], ["O", 0.6727, 0.4717, 0.7678], ["Lu", 0.7417, 0.6526, 0.8071], ["Lu", 0.5966, 0.3552, 0.9222], ["O", 0.8672, 0.0466, 0.5834], ["O", 0.5862, 0.6898, 0.6834], ["O", 0.4457, 0.3805, 0.8023], ["O", 0.3274, 0.861, 0.6923], ["Lu", 0.6712, 0.474, 0.3592], ["Lu", 0.4443, 0.3649, 0.1795], ["O", 0.1808, 0.1343, 0.7536], ["O", 0.9914, 0.7131, 0.3958], ["Lu", 0.949, 0.311, 0.3778], ["O", 0.3317, 0.2468, 0.3085], ["Lu", 0.9118, 0.8957, 0.7228], ["Lu", 0.7205, 0.9028, 0.0121], ["Lu", 0.6964, 0.0619, 0.4797], ["Lu", 0.3754, 0.6531, 0.3394], ["Lu", 0.4786, 0.7943, 0.8174], ["Lu", 0.1537, 0.8113, 0.4348], ["O", 0.0057, 0.3199, 0.9566], ["O", 0.2065, 0.7316, 0.266], ["O", 0.6132, 0.1981, 0.5857], ["O", 0.8228, 0.4046, 0.4833], ["Lu", 0.8353, 0.7454, 0.2677], ["O", 0.2434, 0.4789, 0.2997], ["O", 0.0773, 0.1374, 0.262], ["Lu", 0.224, 0.1047, 0.4042], ["O", 0.1022, 0.2592, 0.4923], ["O", 0.5014, 0.7832, 0.4269], ["O", 0.5882, 0.4293, 0.5258], ["O", 0.4339, 0.7447, 0.1777], ["Lu", 0.4215, 0.9389, 0.5337], ["O", 0.6941, 0.2204, 0.8137], ["O", 0.3573, 0.1283, 0.5492], ["O", 0.3744, 0.6241, 0.7863], ["O", 0.2064, 0.3747, 0.7933], ["Lu", 0.2035, 0.9574, 0.8439], ["O", 0.192, 0.0782, 0.0108], ["O", 0.5039, 0.5286, 0.2767], ["Lu", 0.0808, 0.5859, 0.2644], ["O", 0.4171, 0.1302, 0.828], ["O", 0.0016, 0.3943, 0.2069], ["O", 0.5949, 0.3004, 0.2929], ["O", 0.5247, 0.2358, 0.0594], ["O", 0.1084, 0.8646, 0.0151]]}, "structure_after_r2scan": {"lattice_angstrom": [[11.304, -0.068, -0.033], [-0.068, 11.093, -0.132], [-0.033, -0.132, 11.105]], "sites_fractional": [["O", 0.6097, 0.0214, 0.1258], ["Lu", 0.5797, 0.636, 0.1156], ["Lu", 0.3296, 0.2462, 0.7017], ["O", 0.6783, 0.799, 0.1726], ["Lu", 0.4521, 0.057, 0.0113], ["O", 0.6043, 0.9434, 0.6159], ["Lu", 0.1944, 0.4562, 0.504], ["Lu", 0.1601, 0.2372, 0.9209], ["O", 0.92, 0.3028, 0.7145], ["Lu", 0.6976, 0.1848, 0.1661], ["Lu", 0.5267, 0.9099, 0.2599], ["O", 0.8913, 0.5561, 0.8934], ["O", 0.7432, 0.5477, 0.182], ["O", 0.3774, 0.9908, 0.1723], ["O", 0.3544, 0.8776, 0.9435], ["Lu", 0.0274, 0.4543, 0.799], ["O", 0.0734, 0.5541, 0.6432], ["O", 0.7556, 0.6397, 0.418], ["Lu", 0.4816, 0.2558, 0.4509], ["O", 0.2533, 0.6564, 0.5129], ["O", 0.941, 0.9003, 0.2135], ["Lu", 0.2776, 0.8447, 0.119], ["O", 0.2671, 0.3489, 0.0518], ["O", 0.5895, 0.9584, 0.887], ["O", 0.5344, 0.0519, 0.3948], ["O", 0.8514, 0.8171, 0.8921], ["O", 0.0849, 0.8235, 0.7572], ["O", 0.7686, 0.8925, 0.4021], ["O", 0.6176, 0.7169, 0.9405], ["Lu", 0.882, 0.4647, 0.0724], ["Lu", 0.2127, 0.6863, 0.7114], ["Lu", 0.6686, 0.7714, 0.5294], ["O", 0.2945, 0.9263, 0.3952], ["O", 0.8379, 0.0741, 0.0446], ["O", 0.3605, 0.3856, 0.5641], ["O", 0.7582, 0.3197, 0.0368], ["Lu", 0.0189, 0.02, 0.0918], ["O", 0.0835, 0.9918, 0.4901], ["Lu", 0.9309, 0.0011, 0.3735], ["Lu", 0.176, 0.3071, 0.209], ["O", 0.9649, 0.6436, 0.1269], ["O", 0.8178, 0.157, 0.3418], ["O", 0.0305, 0.4848, 0.416], ["Lu", 0.915, 0.593, 0.5216], ["Lu", 0.5804, 0.0863, 0.7488], ["O", 0.4841, 0.4857, 0.0269], ["Lu", 0.0218, 0.1498, 0.6424], ["Lu", 0.8602, 0.2027, 0.8998], ["Lu", 0.4974, 0.5092, 0.6708], ["O", 0.8325, 0.7294, 0.6491], ["Lu", 0.7343, 0.3397, 0.6428], ["Lu", 0.0099, 0.7165, 0.9545], ["O", 0.1504, 0.5988, 0.8906], ["Lu", 0.3201, 0.4865, 0.9121], ["O", 0.9718, 0.0627, 0.8241], ["O", 0.6698, 0.4722, 0.7703], ["Lu", 0.7417, 0.6537, 0.8084], ["Lu", 0.5959, 0.3571, 0.9227], ["O", 0.8685, 0.0412, 0.5894], ["O", 0.587, 0.6886, 0.6837], ["O", 0.4451, 0.377, 0.8026], ["O", 0.33, 0.8606, 0.6926], ["Lu", 0.6722, 0.4726, 0.359], ["Lu", 0.4432, 0.3632, 0.1792], ["O", 0.1806, 0.1312, 0.7494], ["O", 0.9908, 0.7178, 0.3951], ["Lu", 0.9519, 0.3097, 0.3774], ["O", 0.3306, 0.2479, 0.3066], ["Lu", 0.915, 0.8968, 0.7283], ["Lu", 0.719, 0.9022, 0.0149], ["Lu", 0.7008, 0.0605, 0.4817], ["Lu", 0.3743, 0.6527, 0.3394], ["Lu", 0.4796, 0.7944, 0.8175], ["Lu", 0.1549, 0.8112, 0.4411], ["O", 0.0014, 0.326, 0.957], ["O", 0.2059, 0.7322, 0.2679], ["O", 0.615, 0.1983, 0.5865], ["O", 0.824, 0.4054, 0.4818], ["Lu", 0.8317, 0.7396, 0.2644], ["O", 0.2423, 0.4788, 0.3017], ["O", 0.0749, 0.1346, 0.2593], ["Lu", 0.2238, 0.1046, 0.4013], ["O", 0.1025, 0.2598, 0.4926], ["O", 0.5012, 0.7831, 0.4271], ["O", 0.5899, 0.4271, 0.525], ["O", 0.4303, 0.7427, 0.1768], ["Lu", 0.4216, 0.9388, 0.5341], ["O", 0.6943, 0.2226, 0.8129], ["O", 0.3579, 0.1285, 0.5452], ["O", 0.3753, 0.6228, 0.7872], ["O", 0.2047, 0.3732, 0.7921], ["Lu", 0.2097, 0.9587, 0.8426], ["O", 0.1921, 0.0831, 0.0115], ["O", 0.5051, 0.529, 0.2782], ["Lu", 0.0813, 0.5855, 0.2657], ["O", 0.4145, 0.1218, 0.8234], ["O", 0.0016, 0.3921, 0.2063], ["O", 0.594, 0.2993, 0.2908], ["O", 0.5255, 0.236, 0.0564], ["O", 0.1115, 0.8659, 0.0142]]}, "run_times": ["r²SCAN and HSE06 on the channel's crystal in our DFT code (8 atoms): 8 s on 16 vCPUs (Intel Xeon).", "melt, quench and vibrations of the glass with PET-MAD, 6 runs (100 atoms): 776 to 1,995 s each on 4 vCPUs (AMD EPYC, Intel Xeon).", "r²SCAN relaxation of the glass in our DFT code, 6 runs (100 atoms): 135 to 831 s each on 16 vCPUs (AMD EPYC).", "levels of the glass in our DFT code, once with HSE06 and twice with dielectric-dependent PBE0, 6 runs (100 atoms): 531 to 915 s each on 16 vCPUs (AMD EPYC, Intel Xeon).", "melt and quench of the insulator on the channel with PET-MAD, 10 runs (275 atoms): 764 to 1,769 s each on 16 vCPUs (AMD EPYC, Intel Xeon).", "r²SCAN relaxation of the stack in our DFT code, 10 runs (371 atoms): 278 to 1,493 s each on 16 vCPUs (AMD EPYC, Intel Xeon)."]}